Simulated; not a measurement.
{"material": "amorphous SiO₂/largely crystalline HfO₂ with an oxide layer of 50% Pr and 50% Zr", "family": "dipole layers between amorphous silica and largely crystalline hafnia", "design": {"dopant": "Zr", "codopant": "Pr", "share": 50}, "added_cations_1e14_per_cm2": {"Pr": 3.63, "Zr": 3.63}, "method": "Learned potentials made this structure. NEP89 quenched the two films, and PET-MAD relaxed them, and then, with every mass set to 25 u, melted the middle of the stack at 5000 K, held it at 3200 K for 4.5 ps, cooled it to 1400 K in 9 ps and then to 100 K, and relaxed it. r²SCAN in our DFT code at 500 eV (PAW, Γ point, dipole correction) then relaxed it for up to 12 steps, towards 0.12 eV/Å. Atoms tagged 0 stayed where the potentials put them, and those tagged 2 moved as one body. The undoped stacks' and crystalline oxides' values were calculated beforehand in our DFT code, with the same PAW files. A threshold shift is the vacuum step of a blank, which is the same stack with a layer of HfO₂, less this stack's. The learned potential is poor for open 4f shells, so it melted La in place of Pr, and only the DFT relaxation tells the two apart. There Pr is trivalent, with its 4f electrons held in the core, so their levels are left out of the gap.", "check_against_measurements": "This method missed its check: for six elements, differences between mean shifts were 0.32 V off, where 0.25 was allowed and predicting no change gives 0.44. That supports a large change's direction, and not its size. The other quantities are unchecked. No measured shift was compared for Pr. No measured shift was compared for Zr.", "limits": "There is no silicon channel, gate metal or fixed charge, and the layer was put at the interface by hand. The potentials have no explicit long-range electrostatics. PET-MAD's energies favour large dipoles more than r²SCAN's do, so it probably exaggerates differences between layers. The slab's free faces can set its gap. The melt's height is fixed by an assumed volume for each oxide, which the added thickness mostly repeats.", "note": "This is one small glass. Its step scatters from glass to glass by 0.6 to 1.2 V, depending on the layer, so only the mean of many is a prediction. A state's shares are as our DFT code divides it among the atoms, and another division would give other shares.", "caution": "Some of these results are doubtful; see the notes after them.", "zero_of_the_shifts": "The blank only adds HfO₂ to HfO₂, which should shift nothing, yet its vacuum step lies 0.26 ± 0.05 V from that of the stack with no layer, for an unknown cause. So the zero of these shifts is unsure by about that much, and those from the blank were mostly more negative than the measured ones.", "threshold_shift_of_all_cells_V": {"mean": -0.477, "standard_error": 0.066, "cells": 127, "mean_from_the_stack_with_no_layer": -0.214}, "r2SCAN": {"vacuum_step_hafnia_less_silica_eV": -0.518, "slab_gap_eV": 4.136, "highest_filled_state_shares": {"O": 0.95, "Si": 0.0, "Hf": 0.04, "Pr": 0.0, "Zr": 0.01}, "lowest_empty_state_shares": {"O": 0.4, "Si": 0.0, "Hf": 0.6, "Pr": 0.0, "Zr": 0.0}, "threshold_shift_V": -0.848, "largest_force_left_eV_per_angstrom": 0.094, "dopants": {"Pr": {"effective_coordination_number": 5.32, "oxygen_bond_angstrom": 2.407, "share_of_its_oxygens_on_Si": 0.5, "share_of_its_oxygens_on_Hf": 0.44}, "Zr": {"effective_coordination_number": 5.31, "oxygen_bond_angstrom": 2.103, "share_of_its_oxygens_on_Si": 0.22, "share_of_its_oxygens_on_Hf": 0.56}}, "Si_O_Si_bridges": 42, "oxygens_on_one_Si": 12, "O_O_bonds": 0}, "structure_from_the_learned_potentials": {"cell_angstrom": [10.5, 10.5, 29.0], "elements": "O O O O O Si Si O Si Si Si Si O O O O O O Si O O O Si O Si Si O Si Si O O O O O O Si O O O O Si O O O O Si Si Si O O O Si Si Si O O O O O O O Si O O O Si O O Si Si O O Hf O O O Hf Hf O O O O Hf O O Hf O O Hf O Hf O O O Hf O O O O O Hf Hf O O O O O O O Hf O O O O O O O Hf Hf Hf Hf O O O O O Hf O O Hf Hf O O Hf Hf O O Hf Hf O Hf Hf O O Pr O O Pr Zr O O O O O Zr O O Pr Pr Zr O O O O Zr O", "tags": "0001110111010010110000111011001110100011000101001010110000100111100011111221121121211121112222111222211222222112111211222111222222121121121112211111111111111111111111", "positions_angstrom": [[0.65, 7.372, 8.457], [7.923, 1.244, 8.686], [8.606, 9.774, 5.673], [2.611, 2.62, 12.774], [2.47, 0.46, 11.224], [7.546, 6.992, 9.83], [7.054, 9.508, 6.115], [6.291, 7.866, 10.333], [8.097, 2.83, 9.043], [4.972, 7.749, 11.291], [3.577, 5.791, 7.048], [2.975, 2.439, 18.964], [9.646, 9.429, 7.98], [1.666, 3.479, 5.121], [8.934, 7.86, 10.025], [0.365, 2.667, 7.219], [0.35, 3.571, 11.98], [2.533, 4.704, 11.062], [6.63, 6.561, 6.851], [2.725, 1.775, 6.742], [2.504, 6.864, 6.448], [7.392, 6.573, 8.295], [3.176, 1.124, 12.574], [0.036, 1.074, 10.933], [6.346, 4.493, 10.824], [6.426, 0.661, 8.423], [5.598, 0.434, 9.768], [9.826, 2.491, 11.392], [10.016, 9.482, 6.412], [9.395, 3.806, 5.348], [9.375, 3.122, 9.962], [7.538, 5.622, 10.667], [4.531, 9.292, 11.528], [0.58, 0.2, 6.229], [6.901, 10.415, 12.107], [1.262, 1.297, 7.232], [8.175, 3.65, 7.661], [7.003, 2.709, 5.422], [6.815, 3.19, 9.978], [3.682, 7.054, 10.545], [0.353, 3.848, 6.072], [1.536, 0.612, 8.66], [5.041, 6.431, 7.139], [4.753, 1.317, 12.111], [3.737, 4.37, 6.302], [1.391, 5.327, 15.202], [5.783, 1.675, 5.731], [3.136, 2.977, 5.737], [8.761, 1.942, 12.431], [4.432, 2.27, 5.004], [3.135, 0.149, 13.85], [7.929, 3.869, 6.074], [3.478, 5.512, 10.028], [1.24, 0.266, 10.221], [6.676, 9.743, 7.688], [6.801, 7.912, 5.946], [5.627, 1.62, 7.365], [6.175, 0.134, 5.289], [5.24, 7.115, 12.732], [0.434, 5.36, 6.689], [0.163, 8.031, 5.996], [10.193, 8.456, 9.156], [0.587, 9.257, 10.252], [6.169, 4.323, 12.396], [10.234, 5.399, 15.351], [0.928, 6.899, 6.902], [2.892, 5.455, 8.479], [7.207, 5.324, 5.964], [5.523, 0.08, 11.342], [1.853, 3.99, 12.369], [4.984, 4.918, 10.043], [1.789, 5.018, 13.606], [8.098, 9.972, 16.421], [1.499, 0.117, 21.983], [10.243, 8.222, 23.994], [5.601, 0.438, 18.28], [6.41, 2.336, 18.597], [3.246, 1.534, 22.467], [3.444, 8.824, 16.332], [10.19, 1.235, 20.326], [6.747, 0.164, 23.938], [6.806, 9.077, 20.542], [10.244, 6.782, 22.47], [1.597, 6.944, 15.32], [1.307, 9.253, 18.151], [9.95, 2.391, 18.546], [4.994, 7.897, 22.18], [3.252, 1.421, 20.238], [3.048, 8.085, 18.125], [8.323, 7.198, 13.502], [4.995, 9.37, 23.568], [8.506, 5.368, 21.984], [3.245, 0.164, 23.94], [8.492, 7.894, 22.182], [1.398, 10.468, 19.807], [5.473, 3.531, 19.761], [1.525, 1.727, 18.493], [6.741, 8.223, 23.996], [4.995, 2.648, 22.176], [6.747, 5.413, 23.939], [4.996, 4.12, 23.567], [1.482, 5.428, 19.867], [5.055, 8.2, 18.687], [10.248, 5.413, 23.944], [3.246, 5.415, 23.941], [3.246, 8.224, 23.994], [8.506, 0.117, 21.984], [1.498, 5.367, 21.984], [10.248, 0.162, 23.941], [8.621, 5.151, 19.863], [7.302, 6.351, 15.937], [8.496, 2.645, 22.181], [3.241, 6.498, 20.316], [10.188, 6.544, 20.297], [1.456, 6.688, 18.296], [1.495, 7.895, 22.183], [6.775, 6.152, 20.06], [4.46, 4.182, 16.223], [3.244, 6.784, 22.469], [6.743, 6.784, 22.47], [1.496, 9.37, 23.569], [4.961, 5.528, 14.913], [8.595, 0.781, 18.116], [6.483, 8.845, 16.398], [5.0, 0.121, 21.983], [10.247, 2.973, 23.991], [8.496, 9.368, 23.569], [6.744, 2.974, 23.993], [1.498, 2.645, 22.18], [1.498, 4.119, 23.568], [10.2, 7.898, 18.443], [3.248, 2.973, 23.993], [9.666, 3.073, 16.751], [4.903, 5.37, 19.762], [6.745, 1.535, 22.468], [4.046, 2.436, 17.733], [9.757, 8.385, 16.537], [8.499, 4.119, 23.568], [5.173, 9.928, 19.949], [8.699, 6.051, 18.07], [8.351, 10.187, 19.943], [10.247, 1.532, 22.467], [4.997, 5.37, 21.982], [2.851, 3.999, 19.433], [4.633, 0.478, 16.108], [8.181, 8.677, 18.413], [8.174, 3.33, 19.146], [9.091, 9.749, 12.431], [6.692, 7.317, 17.671], [4.742, 2.587, 15.054], [3.148, 9.35, 19.808], [0.009, 4.09, 19.552], [2.405, 4.483, 16.12], [0.573, 8.485, 13.395], [8.37, 4.534, 16.322], [8.903, 9.713, 14.595], [4.891, 5.764, 17.796], [6.731, 2.262, 13.697], [2.877, 8.247, 14.038], [9.92, 7.548, 14.721], [10.201, 9.225, 20.015], [6.919, 0.894, 15.637], [6.56, 3.647, 16.99], [7.723, 4.247, 14.466], [6.661, 5.956, 13.921], [6.839, 1.191, 20.348]]}, "structure_after_r2SCAN": {"cell_angstrom": [10.5, 10.5, 29.0], "elements": "O O O O O Si Si O Si Si Si Si O O O O O O Si O O O Si O Si Si O Si Si O O O O O O Si O O O O Si O O O O Si Si Si O O O Si Si Si O O O O O O O Si O O O Si O O Si Si O O Hf O O O Hf Hf O O O O Hf O O Hf O O Hf O Hf O O O Hf O O O O O Hf Hf O O O O O O O Hf O O O O O O O Hf Hf Hf Hf O O O O O Hf O O Hf Hf O O Hf Hf O O Hf Hf O Hf Hf O O Pr O O Pr Zr O O O O O Zr O O Pr Pr Zr O O O O Zr O", "tags": "0001110111010010110000111011001110100011000101001010110000100111100011111221121121211121112222111222211222222112111211222111222222121121121112211111111111111111111111", "positions_angstrom": [[0.65, 7.372, 8.457], [7.923, 1.244, 8.686], [8.606, 9.774, 5.673], [2.552, 2.664, 12.716], [2.491, 0.498, 11.18], [7.537, 7.013, 9.828], [7.054, 9.508, 6.115], [6.28, 7.914, 10.278], [8.086, 2.834, 9.037], [4.95, 7.818, 11.22], [3.577, 5.791, 7.048], [2.881, 2.442, 18.699], [9.646, 9.429, 7.98], [1.666, 3.479, 5.121], [8.925, 7.882, 10.016], [0.365, 2.667, 7.219], [0.337, 3.66, 11.909], [2.571, 4.732, 11.019], [6.63, 6.561, 6.851], [2.725, 1.775, 6.742], [2.504, 6.864, 6.448], [7.392, 6.573, 8.295], [3.169, 1.196, 12.527], [0.059, 1.123, 10.908], [6.314, 4.52, 10.763], [6.426, 0.661, 8.423], [5.542, 0.466, 9.723], [9.839, 2.542, 11.362], [10.016, 9.482, 6.412], [9.395, 3.806, 5.348], [9.371, 3.142, 9.927], [7.519, 5.646, 10.669], [4.504, 9.354, 11.475], [0.58, 0.2, 6.229], [6.887, 10.497, 12.028], [1.262, 1.297, 7.232], [8.175, 3.65, 7.661], [7.003, 2.709, 5.422], [6.795, 3.203, 9.945], [3.67, 7.114, 10.471], [0.353, 3.848, 6.072], [1.536, 0.612, 8.66], [5.041, 6.431, 7.139], [4.74, 1.391, 12.053], [3.737, 4.37, 6.302], [1.338, 5.415, 15.092], [5.783, 1.675, 5.731], [3.136, 2.977, 5.737], [8.779, 1.959, 12.382], [4.432, 2.27, 5.004], [3.122, 0.192, 13.774], [7.929, 3.869, 6.074], [3.495, 5.557, 9.999], [1.246, 0.287, 10.215], [6.676, 9.743, 7.688], [6.801, 7.912, 5.946], [5.627, 1.62, 7.365], [6.175, 0.134, 5.289], [5.188, 7.196, 12.662], [0.434, 5.36, 6.689], [0.163, 8.031, 5.996], [10.195, 8.458, 9.158], [0.569, 9.288, 10.249], [6.05, 4.334, 12.309], [10.185, 5.463, 15.202], [0.928, 6.899, 6.902], [2.892, 5.455, 8.479], [7.207, 5.324, 5.964], [5.494, 0.14, 11.301], [1.843, 4.055, 12.31], [5.009, 4.998, 9.931], [1.775, 5.119, 13.503], [8.007, 9.974, 16.22], [1.392, 0.122, 21.72], [10.136, 8.227, 23.73], [5.515, 0.435, 18.046], [6.34, 2.338, 18.331], [3.139, 1.539, 22.203], [3.377, 8.886, 16.114], [10.082, 1.252, 20.063], [6.641, 0.169, 23.675], [6.694, 9.098, 20.295], [10.137, 6.787, 22.206], [1.53, 7.031, 15.189], [1.183, 9.277, 17.896], [9.865, 2.405, 18.29], [4.888, 7.902, 21.916], [3.158, 1.432, 19.974], [2.919, 8.114, 17.882], [8.29, 7.263, 13.313], [4.889, 9.375, 23.305], [8.4, 5.373, 21.721], [3.138, 0.17, 23.676], [8.385, 7.899, 21.919], [1.284, 10.48, 19.55], [5.385, 3.538, 19.475], [1.43, 1.744, 18.235], [6.635, 8.228, 23.733], [4.888, 2.653, 21.913], [6.64, 5.418, 23.675], [4.889, 4.125, 23.304], [1.393, 5.43, 19.604], [4.931, 8.214, 18.44], [10.141, 5.418, 23.68], [3.139, 5.42, 23.678], [3.139, 8.229, 23.731], [8.4, 0.122, 21.721], [1.391, 5.372, 21.721], [10.141, 0.167, 23.678], [8.528, 5.158, 19.619], [7.229, 6.365, 15.737], [8.389, 2.65, 21.918], [3.141, 6.506, 20.048], [10.091, 6.55, 20.046], [1.348, 6.705, 18.05], [1.388, 7.9, 21.92], [6.681, 6.17, 19.824], [4.413, 4.195, 15.997], [3.137, 6.79, 22.205], [6.636, 6.789, 22.206], [1.389, 9.375, 23.306], [4.903, 5.549, 14.71], [8.49, 0.814, 17.871], [6.392, 8.842, 16.142], [4.893, 0.126, 21.72], [10.141, 2.978, 23.728], [8.389, 9.374, 23.305], [6.637, 2.979, 23.729], [1.392, 2.65, 21.916], [1.391, 4.124, 23.305], [10.086, 7.9, 18.227], [3.141, 2.978, 23.73], [9.607, 3.071, 16.487], [4.818, 5.372, 19.519], [6.638, 1.54, 22.205], [3.953, 2.413, 17.47], [9.637, 8.365, 16.336], [8.392, 4.124, 23.305], [5.055, 9.929, 19.697], [8.616, 6.075, 17.848], [8.239, 10.204, 19.694], [10.14, 1.537, 22.204], [4.89, 5.375, 21.719], [2.759, 4.001, 19.166], [4.565, 0.503, 15.897], [8.065, 8.71, 18.174], [8.089, 3.358, 18.861], [9.11, 9.876, 12.289], [6.572, 7.339, 17.445], [4.662, 2.622, 14.811], [3.024, 9.361, 19.562], [-0.092, 4.106, 19.29], [2.351, 4.561, 15.997], [0.562, 8.569, 13.202], [8.34, 4.566, 16.136], [8.916, 9.766, 14.447], [4.876, 5.774, 17.56], [6.7, 2.314, 13.584], [2.846, 8.304, 13.878], [9.888, 7.616, 14.507], [10.092, 9.239, 19.783], [6.835, 0.9, 15.441], [6.488, 3.64, 16.721], [7.737, 4.3, 14.263], [6.633, 6.0, 13.774], [6.752, 1.222, 20.092]]}, "notes_on_the_results": {"known_limit": "Where our DFT code holds a lanthanide's 4f shell in the core, it uses pslibrary's PAW files with an added f projector. That projector was set by agreement with VASP, so a repeat in VASP isn't wholly independent. "}, "run_times": ["melt and quench of 2 cells with the learned potential PET-MAD, 64 runs (166 atoms): 2,256 to 5,454 s each on 4 vCPUs (AMD EPYC, Intel Xeon).", "r²SCAN relaxation in our DFT code, 128 runs (166 atoms): 138 to 1,035 s each on 16 vCPUs (AMD EPYC, Intel Xeon).", "HSE06 single point in our DFT code, 4 runs (166 atoms): 427 to 1,024 s each on 16 vCPUs (AMD EPYC, Intel Xeon)."]}